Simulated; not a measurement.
{"formula": "Sr3Cu2TaO9", "space_group": "P-3m1", "property": "altermagnetism and spin splitting", "method": {"name": "r²SCAN", "program": "dft", "known_error": "Its classing of a given order agreed with a second analysis for all 137 antiferromagnets in our tests, so it is as sure as the calculated order and structure."}, "notes": ["These values belong to the calculated collinear order, which may well not be the real one, and another order would have others.", "In the calculated order, spins are opposed in all of the Cu–Cu pairs at 3.86 Å and in none at 5.50 Å. The real crystal's pattern can be another.", "The values leave out spin–orbit coupling.", "The remaining notes are on the crystal's structure and ground state.", "Without a U, r²SCAN can turn an insulating oxide or halide with moments into a metal.", "r²SCAN can give a metal moments that are too large, or that the real one lacks, and can choose the wrong order."], "values": {"is_altermagnet": false, "largest_spin_moment_within_a_sphere_μB": 0.42}, "structure": {"cell": {"a": 5.504, "c": 6.756}, "sites": [["Sr", "1a", 0, 0, 0], ["Sr", "2d", "1/3", "2/3", 0.3143], ["Cu", "2d", "1/3", "2/3", 0.8376], ["Ta", "1b", 0, 0, 0.5], ["O", "3e", 0.5, 0, 0], ["O", "6i", 0.1674, 0.8326, 0.6686]], "relaxed_in": "r²SCAN", "starting_structure": "a calculated one from the Alexandria database"}, "ground_state": {"method": "r²SCAN", "program": "dft", "energy_above_hull_meV_per_atom": 73, "magnetic_order": "antiferromagnetic"}, "notes_on_the_results": {"notes": ["It isn't an altermagnet, since a translation takes one spin's atoms to the other's, which makes the two spins' bands the same at every k-point. None of the orders that were searched is one."]}}